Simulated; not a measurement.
{"formula": "In7IrTaO8", "space_group": "F-43m", "property": "Bader charges", "method": {"name": "r²SCAN, with Bader's analysis of the density", "program": "our DFT code", "known_error": "In our tests on over 100 crystals, our DFT code's and VASP's mean charges of an element differed by 0.01 e in the median, and by about 0.3 e at most, in perchlorates, where our DFT code's match a calculation with all the electrons."}, "notes": ["Sites are numbered by element in the order of the structure's list, and are given only where an element's atoms differ by 0.05 e or more.", "A Bader charge is not an oxidation state: in a salt it's usually smaller, and in an alloy it also counts how the atoms share the space.", "Our own script averages the atoms' charges, and gives any maximum of the density on a bond between two like atoms of a non-metal or metalloid to those atoms.", "Electrons between the atoms, as in an electride, count as an atom's unless the density has a maximum there.", "The values leave out spin–orbit coupling.", "The remaining notes are on the crystal's structure and ground state.", "Without a U, r²SCAN can turn an insulating oxide or halide with moments into a metal.", "r²SCAN can give a metal moments that are too large, or that the real one lacks, and can choose the wrong order."], "caution": "The crystal's structure or ground state is in some doubt; see the notes after the results.", "structure": {"cell": {"a": 10.354}, "sites": [["In", "4a", 0, 0, 0], ["In", "24g", 0.5022, 0.25, 0.25], ["Ir", "4c", 0.25, 0.25, 0.25], ["Ta", "4b", 0.5, 0.5, 0.5], ["O", "16e", 0.603, 0.603, 0.603], ["O", "16e", 0.8713, 0.8713, 0.8713]], "relaxed_in": "r²SCAN", "starting_structure": "a calculated one from the Open Quantum Materials Database"}, "values": {"mean_charges_e": {"In": 1.26, "Ir": -1.33, "Ta": 2.8, "O": -1.28}, "charges_of_unlike_sites_e": {"In1": 1.34, "In2": 1.24}, "mean_basin_volumes_Å3": {"In": 18.1, "Ir": 26.8, "Ta": 11.2, "O": 14.1}}, "ground_state": {"method": "r²SCAN", "program": "our DFT code", "energy_above_hull_meV_per_atom": 58, "magnetic_order": "ferromagnetic", "kind_of_order_is_decided_in_this_method": false}, "notes_on_the_results": {"notes": ["The remaining notes are on the crystal's structure and ground state.", "The magnetic order is undecided, since the lowest states are too close to rank with confidence.", "The ground state's Fermi level lies about 1.1 eV above a gap of about 0.8 eV, with 1 electron between them for every 17 atoms."]}, "run_times": {"this_property": ["Our DFT code, r²SCAN single point with Bader charges (17 atoms, 7×7×7 k-mesh, spin-polarised): 23 s on 16 vCPUs (AMD EPYC)."]}}